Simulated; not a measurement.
{"material": "amorphous In₅₃Ge₂₂Zn₁₃Al₁₂ oxide", "nominal_atomic_percent": {"Al": 4.72, "Ge": 8.64, "In": 20.83, "O": 60.71, "Zn": 5.11}, "how_its_cells_were_made": "The learned potential PET-MAD-S 1.6 cooled 6 melts of about 99 atoms (starting temperature 3400 to 3900 K) at 76 to 85 K/ps, with its pressure corrected to DFT's, to 45% of their starting temperature, and then to 300 K in a few ps. VASP, in r²SCAN+rVV10 without spin, then relaxed each glass's atoms and volume at 0 K. Springs kept the hot anions from pairing. So fast a quench leaves more disorder than a real glass has, and the composition may really crystallise or unmix.", "cell": "Number 5 of 5. One cell's values scatter about the glass's.", "atoms_in_the_cell": {"Al": 4, "Ge": 9, "In": 20, "O": 59, "Zn": 5}, "structure": {"method": "A learned potential's quench, last relaxed in r²SCAN+rVV10 by our DFT code.", "cubic_cell_side_angstrom": 10.752, "positions_angstrom": {"Al": [[1.46, 2.81, 0.02], [10.55, 3.46, 4.97], [9.08, 1.06, 3.57], [10.25, 6.31, 1.09]], "Ge": [[5.46, 5.39, 7.78], [4.23, 6.31, 0.9], [2.48, 10.01, 0.92], [1.57, 1.86, 2.88], [8.97, 3.54, 0.36], [7.09, 0.26, 5.44], [2.71, 4.9, 9.41], [1.83, 9.26, 6.97], [4.68, 1.21, 3.7]], "In": [[7.56, 2.64, 8.24], [4.71, 9.27, 6.32], [7.1, 3.43, 4.29], [6.73, 7.69, 4.47], [3.99, 1.11, 8.97], [3.76, 8.64, 9.37], [8.32, 5.62, 5.99], [8.21, 6.81, 9.04], [7.18, 10.27, 8.86], [8.31, 8.96, 1.28], [10.7, 4.56, 8.22], [2.26, 4.87, 3.01], [2.93, 7.93, 3.8], [10.56, 6.87, 3.96], [0.18, 8.41, 9.42], [6.87, 1.11, 0.82], [7.27, 6.09, 1.79], [9.41, 9.14, 6.38], [10.15, 0.7, 0.12], [1.19, 1.44, 7.5]], "O": [[3.78, 6.3, 2.6], [8.41, 1.11, 9.65], [4.25, 5.91, 8.97], [0.18, 0.99, 3.56], [7.45, 3.74, 6.33], [3.23, 1.96, 7.2], [6.73, 9.91, 0.18], [2.9, 1.04, 3.72], [5.82, 1.78, 9.72], [9.2, 2.8, 4.03], [6.63, 8.22, 2.49], [4.92, 2.91, 4.22], [4.51, 4.93, 6.38], [6.68, 6.59, 7.36], [8.67, 8.87, 8.33], [0.48, 8.17, 7.36], [3.79, 10.56, 10.63], [6.25, 4.19, 8.77], [10.4, 2.64, 0.86], [10.12, 5.14, 5.03], [0.47, 10.52, 6.4], [8.84, 10.62, 4.96], [0.0, 2.99, 6.71], [0.73, 5.95, 2.25], [3.34, 3.23, 9.92], [5.14, 9.92, 8.29], [3.18, 7.98, 7.44], [7.41, 3.07, 1.04], [5.27, 0.67, 2.16], [1.37, 3.27, 4.11], [5.19, 0.3, 5.15], [7.14, 5.52, 3.88], [1.92, 8.7, 10.59], [8.69, 0.38, 1.92], [5.53, 5.11, 0.92], [8.97, 3.82, 9.37], [9.96, 9.47, 0.09], [7.49, 7.25, 0.07], [2.72, 9.56, 5.46], [4.73, 7.74, 4.93], [7.18, 1.34, 3.99], [8.8, 7.55, 5.14], [4.72, 7.85, 0.27], [6.86, 9.28, 5.92], [7.24, 0.89, 7.1], [1.41, 0.6, 1.33], [2.32, 10.33, 8.28], [9.28, 7.35, 2.2], [1.95, 5.19, 7.83], [0.88, 8.59, 3.76], [9.04, 5.03, 1.23], [9.43, 6.02, 7.64], [2.05, 6.2, 4.72], [2.18, 3.06, 1.68], [3.36, 9.32, 2.27], [0.96, 1.56, 9.58], [1.02, 4.3, 9.98], [2.72, 5.79, 0.21], [10.27, 6.64, 10.14]], "Zn": [[2.88, 6.17, 6.44], [4.06, 3.11, 5.98], [5.26, 9.35, 1.52], [1.1, 10.33, 4.46], [5.37, 3.6, 10.43]]}}, "density": {"method": "The volume that VASP's r²SCAN+rVV10 gave after the learned potential's quench.", "known_error": "It was 4% from the measured density (root mean square) in 45 oxide glasses and dense films.", "g_per_cm3": 5.78}, "thermal_conductivity": {"method": "Calculated by the harmonic theory of Allen and Feldman, in r²SCAN+rVV10 without spin, by our plane-wave PAW DFT code. That relaxed the cell's atoms again at its volume, to 0.003 eV/Å, and found its force constants by perturbation theory, at 500 eV and Γ. They were interpolated to 4×4×4 wavevectors, with the long-ranged forces of the Born charges. A mode's diffusivity sums its couplings to the others by the heat flux, and we gave that sum's delta function a Gaussian's standard deviation of 1.1 meV, which is four spacings of the lower half of the modes. The modes have Bose–Einstein statistics, and the structure is frozen at every temperature. Anharmonicity, the long free paths of sound waves, any electrons' heat and a film's interfaces are left out.", "known_error": "It usually reads low, and it failed its check on films. For about 55 bulk oxide glasses at room temperature, it gave a median 0.8 of the measured value, and 0.65 to 1.1 for eight in ten. About a quarter of those were measured as diffusivities, which we multiplied by our own heat capacities. For 19 oxide and nitride films the median was 0.8 too, but that range was 0.5 to 1.6, and it predicted the changes between one laboratory's films no better than assuming none. In–Zn and In–Ga–Zn oxides read 0.45 to 0.75, and no oxide of Hf or Zr could be checked. Other temperatures are nearly unchecked, and the cold values can be much lower still, as Si₃N₄'s was at 100 K.", "at_300_k_w_per_m_k": 0.698, "along_x_y_and_z_at_300_k_w_per_m_k": [0.756, 0.678, 0.66], "by_temperature_w_per_m_k": {"100 K": 0.403, "150 K": 0.523, "200 K": 0.603, "250 K": 0.659, "300 K": 0.698, "400 K": 0.745, "500 K": 0.772, "600 K": 0.787}}, "dielectric_response": {"method": "Perturbation theory in r²SCAN+rVV10 by our DFT code, on a shifted 2×2×2 mesh, with the ions' part from the harmonic modes at Γ. One soft mode can dominate that part in a cell.", "known_error": "These weren't themselves checked against measurements. In 356 oxide cells both constants were a median 2% above those of a method in VASP, whose static constant erred by about 25% against measured oxides. That one was 1.6 to 1.8 times too high for five of nine films with much La or Zr, and only 0.4 to 0.6 of the four highest measured constants, those of Nb₂O₅, SrTa₂O₆, LaLuO₃ and a bismuth borate.", "electronic_dielectric_constant": 3.88, "static_dielectric_constant": 13.5, "mean_born_charges_e": {"Al": 2.92, "Ge": 3.42, "In": 3.22, "O": -2.0, "Zn": 2.2}}, "notes_on_the_results": {"remarks": ["One melt gave no relaxation. The relaxation stalled."]}, "run_times": ["r²SCAN+rVV10 relaxation, perturbation theory with a field and Allen–Feldman sums in our DFT code (97 atoms): 528 s on 16 vCPUs (AMD EPYC)."]}